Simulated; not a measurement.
{"material": "4 layers of WS₂, stacked as AbA BaB AbA BaB", "series": ["4 layers of WS₂: the stacking changes"], "method": "Plane-wave PAW DFT in VASP, with static nuclei and a dipole correction, for a free-standing stack. It's relaxed in r²SCAN+rVV10 at 380 eV and 12×12 k-points, and again in each of rev-vdW-DF2, optB86b-vdW and LDA, on that method's own lattice. The lattice is the lone layer's. HSE06-D3(BJ) gives single points on the r²SCAN+rVV10 structures, at 350 eV and 6×6 k-points. Levels are generalised Kohn–Sham ones, on the mesh and the lines of symmetry, or for HSE06 on its mesh and at the main method's edges and valleys. Spin–orbit coupling is left out unless it's named, and starts with spin were tried in r²SCAN+rVV10. Each layer's type of structure is assumed, and it may never have been made in that form. The stacking is chosen, and keeps its threefold symmetry. It needn't be the lowest. The FFT grids are set by hand, so that compared runs share them, and VASP warns wherever one is under its accurate size.", "definitions": "A stacking's letters are its planes' sites from the bottom, with capitals for the anions and a space between layers. Two layers are parallel if the sites run the same way from the first plane of each to its second. The binding energy is against the layers alone on the same lattice, per area of one interface, and a spacing is between the facing planes of atoms. The potential's step is the electrostatic potential in the vacuum above less that below, and so is positive where the dipole points up. An electron's vacuum level is that much higher below than above. The polarisation is the dipole per area, which is ε₀ times the step. The moved electrons are those that cross the middle of a gap as the layers are put together.", "known_errors": ["Against measurements, r²SCAN+rVV10's mean absolute error, as a share of their mean, is 16% for the steps of BN's and four dichalcogenides' parallel stacks of 2 to 6 layers (chiefly Wang et al., arXiv:2108.07659, and Cao et al., arXiv:2407.20303; 14 values, mostly too low; 18% in changes between like cases, with 13 of 16 the right way; mark met); 0.3% for hexagonal layers' lattice constants, against their bulk crystals' (11 values, mostly too high; 2.2% in changes between like cases, with 53 of 53 the right way; mark met); 1.6% for the distances between layers' middles, against their bulk crystals' (13 values, mostly too high; 3.4% in changes between like cases, with 67 of 67 the right way; mark met). The marks are our own, and were set beforehand.", "r²SCAN+rVV10's steps are 10% off measured ones in bilayers and 20% in thicker stacks, for BN and dichalcogenides. It puts MoS₂'s above those of WS₂, MoSe₂ and WSe₂, where the one study of all four puts it lowest.", "The LDA has no long-range dispersion. Its binding energies in an early sample of bilayers differ from r²SCAN+rVV10's by 34% (144 cases, mostly below, and 50% at worst).", "Band edges and gaps weren't checked against measurements. These methods' gaps, HSE06's included, are usually under a free layer's quasiparticle gap."], "layers": [{"layer": "WS₂", "structure": "trigonal prismatic (H)", "r²SCAN+rVV10": {"own_lattice_constant_A": 3.173, "strain_percent": 0.0, "size_of_its_own_step_V": 0.0}}], "each_layer_against_the_one_below": ["antiparallel", "antiparallel", "antiparallel"], "lattice_constant_A": {"r²SCAN+rVV10": 3.173, "rev-vdW-DF2": 3.17, "optB86b-vdW": 3.168, "LDA": 3.131}, "binding_energy_meV_per_A2": {"r²SCAN+rVV10": 22.62, "LDA": 12.68}, "spacings_from_the_bottom_A": {"r²SCAN+rVV10": [3.133, 3.126, 3.133], "rev-vdW-DF2": [3.056, 3.055, 3.056], "optB86b-vdW": [3.073, 3.072, 3.073], "LDA": [2.95, 2.954, 2.95]}, "potential's_step_mV": {"r²SCAN+rVV10": 0.0, "rev-vdW-DF2": 0.0, "optB86b-vdW": 0.0, "LDA": 0.0, "HSE06-D3(BJ)": 0.0}, "methods_agree_on_its_sign": "too small to tell", "polarisation_pC_per_m": {"r²SCAN+rVV10": 0.0, "rev-vdW-DF2": 0.0, "optB86b-vdW": 0.0, "LDA": 0.0, "HSE06-D3(BJ)": 0.0}, "rise_of_the_mean_potential_at_the_atoms_from_each_layer_to_the_next_mV": {"r²SCAN+rVV10": [6.9, 0.0, -6.9], "rev-vdW-DF2": [8.1, 0.0, -8.1], "rev-vdW-DF2 with spin–orbit coupling": [8.1, 0.0, -8.1], "optB86b-vdW": [7.2, 0.0, -7.2], "LDA": [11.8, 0.0, -11.8], "HSE06": [6.2, 0.0, -6.2]}, "electrons_moved_up_across_each_gap_1e12_per_cm2": {"r²SCAN+rVV10": [-0.06, 0.0, 0.06]}, "gap_eV": {"r²SCAN+rVV10": 1.28, "rev-vdW-DF2": 1.104, "rev-vdW-DF2 with spin–orbit coupling": 1.05, "optB86b-vdW": 1.135, "LDA": 0.987, "HSE06": 1.737}, "valence_and_conduction_edges_against_the_vacuum_above_eV": {"r²SCAN+rVV10": [-5.36, -4.08], "rev-vdW-DF2": [-5.396, -4.293], "rev-vdW-DF2 with spin–orbit coupling": [-5.39, -4.34], "optB86b-vdW": [-5.366, -4.23], "LDA": [-5.326, -4.339], "HSE06": [-5.565, -3.828]}, "their_places": {"r²SCAN+rVV10": ["Γ, with 10%, 40%, 40% and 10% on the layers from the bottom", "0.53 of the way from Γ to K, with 14%, 36%, 36% and 14% on the layers from the bottom"], "rev-vdW-DF2 with spin–orbit coupling": ["Γ, with 10%, 40%, 40% and 10% on the layers from the bottom", "0.53 of the way from Γ to K, with 14%, 36%, 36% and 14% on the layers from the bottom"], "HSE06": ["Γ, with 10%, 40%, 40% and 10% on the layers from the bottom", "0.53 of the way from Γ to K, with 14%, 36%, 36% and 14% on the layers from the bottom"]}, "r²SCAN+rVV10_structure": {"cell_A": [[2.7482, -1.5867, 0.0], [2.7482, 1.5867, 0.0], [0.0, 0.0, 37.0]], "fractional_positions": {"S": "0.0000 0.0000 0.2039; 0.0000 0.0000 0.2885; 0.3333 0.3333 0.3732; 0.3333 0.3333 0.4578; 0.0000 0.0000 0.5422; 0.0000 0.0000 0.6268; 0.3333 0.3333 0.7115; 0.3333 0.3333 0.7961", "W": "0.3333 0.3333 0.2462; 0.0000 0.0000 0.4155; 0.3333 0.3333 0.5845; 0.0000 0.0000 0.7538"}}, "run_times": ["r²SCAN+rVV10 relaxation in VASP, 3 runs (3 atoms): 62 to 145 s each on 8 vCPUs (AMD EPYC).", "r²SCAN+rVV10 relaxation in VASP (12 atoms): 647 s on 16 vCPUs (AMD EPYC).", "r²SCAN+rVV10 single point and bands in VASP (12 atoms): 368 s on 32 vCPUs (AMD EPYC).", "rev-vdW-DF2 relaxation in VASP, 3 runs (3 to 12 atoms): 58 to 315 s each on 8 vCPUs (AMD EPYC).", "rev-vdW-DF2 single point and bands in VASP (12 atoms): 197 s on 16 vCPUs (AMD EPYC).", "rev-vdW-DF2 single point and bands with spin–orbit coupling in VASP (12 atoms): 426 s on 32 vCPUs (AMD EPYC).", "optB86b-vdW relaxation in VASP, 3 runs (3 to 12 atoms): 50 to 460 s each on 8 vCPUs (AMD EPYC).", "optB86b-vdW single point and bands in VASP (12 atoms): 237 s on 16 vCPUs (AMD EPYC).", "LDA relaxation in VASP, 3 runs (3 to 12 atoms): 27 to 435 s each on 8 vCPUs (AMD EPYC).", "LDA single point and bands in VASP (12 atoms): 93 s on 16 vCPUs (Intel Xeon).", "r²SCAN+rVV10 single points with spin in VASP (12 atoms): 1,101 s on 16 vCPUs (AMD EPYC).", "r²SCAN+rVV10 single points of the layers, together and alone, in VASP (12 atoms): 344 s on 16 vCPUs (AMD EPYC).", "HSE06-D3(BJ) single point in VASP (12 atoms): 1,501 s on 32 vCPUs (AMD EPYC)."]}